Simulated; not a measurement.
{"formula": "Cu2ScInO4", "space_group": "P-3m1", "property": "point defect", "of": {"defect": "In vacancy"}, "method": {"name": "HSE06 supercell at one k-point, with the atoms held where r²SCAN left them after a search in PBEsol, and corrected for its size", "program": "VASP 6.6.1, with our DFT code for the band gap and the permittivities, and pydefect 0.10.1 for the correction", "known_error": "This sort of defect wasn't checked systematically, but donors' levels deeper than 0.1 eV were 0.3 eV from measured ones on average, and anion vacancies' 0.5 eV; it binds localised holes less deeply than our study in r²SCAN, by up to 2 eV in the widest gaps."}, "notes": ["Charges from +1 to −3 were calculated, in a supercell of 72 atoms whose images lie 9.8 Å apart. There, at one mean-value k-point, away from Γ, VASP relaxed 30 defect structures with PBEsol, and then, with r²SCAN, the best at each charge that the defect held. A relaxation stops, often at its first step in the second functional, once it is predicted to gain under 4 meV more in the first or 8 meV in the second, and that gain is counted. One that runs out of steps may have up to 50 meV left. The size correction (after Kumagai and Oba) uses a static permittivity of 7.3 to 12.2 by axis.", "At a charge of −1 or above, the vacancy's holes can bond the anions around it in many ways. So further starting structures brought those anions together, or moved one towards the empty site. The most promising new structures, if any, were also relaxed in r²SCAN, and count where it finds them clearly lower. A still lower one isn't ruled out.", "The remaining notes are on the crystal's structure and ground state.", "r²SCAN binds monovalent Cu in oxides too weakly against divalent Cu and the metal, by about 0.1 eV for each Cu atom in our test against measurement. So it makes Cu₂O unstable against CuO and Cu, though the real one is stable.", "r²SCAN puts Cu's and Ag's filled d levels too high, so such a compound's gap is typically 0.8 to 1.5 eV too narrow, and can close."], "caution": "Some of these results are doubtful; see the notes after them.", "structure": {"cell": {"a": 3.26, "c": 11.46}, "sites": [["Cu", "2d", "1/3", "2/3", 0.2455], ["Sc", "1a", 0, 0, 0], ["In", "1b", 0, 0, 0.5], ["O", "2d", "1/3", "2/3", 0.0871], ["O", "2d", "1/3", "2/3", 0.4056]], "relaxed_in": "r²SCAN", "starting_structure": "a calculated one from the Open Quantum Materials Database"}, "values": {"host_band_gap_eV": 2.11, "stable_charges": null, "transition_levels": [{"charges": "0/-1", "above_valence_band_eV": null, "below_conduction_band_eV": null}, {"charges": "-1/-2", "above_valence_band_eV": null, "below_conduction_band_eV": null}, {"charges": "-2/-3", "above_valence_band_eV": 0.81, "below_conduction_band_eV": 1.3}]}, "ground_state": {"method": "r²SCAN", "program": "our DFT code", "energy_above_hull_meV_per_atom": 19, "magnetic_order": "none"}, "notes_on_the_results": {"notes": ["VASP then ran HSE06 on two of the defect's structures and on the perfect cell, with the atoms held. Those are the states that were stable in r²SCAN or might become so, and the hybrid hasn't tested any other charge. The valence-band top is the perfect cell's highest level, moved by r²SCAN's step from its k-point to the true top, and the gap of 2.1 eV is HSE06's by our DFT code.", "As the Fermi level rises through the gap, the defect's charge seems to go from 0 to −1, then −2, then −3. (0/−1) isn't settled: at a charge of 0, a further hole may well be held like the one before it, but this method can't show by how much. (−1/−2) isn't settled: at a charge of −1, a further hole may well be held like the one before it, but this method can't show by how much. (−2/−3) lies 0.81 eV above the valence-band top and 1.30 eV below the conduction-band bottom. It isn't known whether the defect can turn positive.", "Counting from the valence-band top, the study from r²SCAN's energies, in the same gap, has (0/−1) not settled; (−1/−2) not settled; (−2/−3) at 1.14 eV. That study's energy at a charge of −2 isn't plain r²SCAN's, whose self-interaction tends to spread a carrier. The trapped hole's energy is taken from its orbital, as calculated in the same structure without that carrier. Not all of that study's levels are settled.", "At a charge of −3, its 6 nearest O (at first 2.17 Å away) move about 0.25 Å outwards. At a charge of −2, with one unpaired electron and 44% of the atoms' spin on one Cu, its 6 nearest O (at first 2.17 Å away) move about 0.2 Å outwards.", "At a charge of −2, HSE06 leaves a force of 0.9 eV/Å, net of any in the perfect cell, on an atom, so that state might gain up to some tenths of an eV by relaxing. At a charge of −2 a carrier has a wide orbital, which in so small a cell gains up to 0.14 eV too much by exchange with itself, so it may be bound that much less. With self-interaction taken out, the study in r²SCAN traps a hole 1.14 eV from the valence-band top, at a charge of −2. Methods can differ by half an eV or more on such a carrier, even on one structure."]}, "run_times": {"this_property": ["Our DFT code, r²SCAN single point (8 atoms, 98 k-points): 5 s on 4 vCPUs (Intel Xeon).", "Our DFT code, HSE06 single point with band energies (8 atoms, 192 k-points, bands at 4 k-points): 53 s on 16 vCPUs (Intel Xeon).", "Our DFT code, r²SCAN single point with band energies (8 atoms, 225 k-points, bands at 4 k-points): 4 s on 4 vCPUs (Intel Xeon).", "Our DFT code, r²SCAN DFPT Γ-point phonons, permittivity and Born charges with their ground state (8 atoms, 192 k-points, further k-points of its own for the field's response): 23 s on 16 vCPUs (AMD EPYC).", "pydefect, finite-size charge corrections, 35 runs: 2 to 4 s each on 4 vCPUs, summing to 77 s.", "Its runs, timed or not, include those on the perfect crystal, and the semilocal search for the defect's structures."]}}